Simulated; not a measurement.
{"formula": "DyAs", "space_group": "Fm-3m", "property": "pair of antisites", "of": {"defect": "As and Dy on each other's sites", "charge": 0}, "method": {"name": "r²SCAN supercell, relaxed in a fixed cell", "program": "our DFT code", "known_error": "It wasn't checked against measurement; in our tests larger cells changed it by up to 0.52 eV, and may change it by more where the two atoms aren't neighbours or leave their sites."}, "notes": ["DFT relaxed at least one pair, and any others may have been relaxed only by a learned potential (PET-OMat).", "The remaining notes are on the crystal's structure and ground state.", "Dy is calculated as trivalent, with its 4f electrons held in the core, so their moment and levels are left out. Its PAW file is pslibrary's, regenerated with an added f projector that was set by agreement with VASP."], "caution": "Some of these results are doubtful; see the notes after them.", "structure": {"cell": {"a": 5.803}, "sites": [["Dy", "4a", 0, 0, 0], ["As", "4b", 0.5, 0.5, 0.5]], "relaxed_in": "r²SCAN", "starting_structure": "a measured one from the Crystallography Open Database"}, "values": {"energy_to_exchange_two_nearby_atoms_eV": null}, "ground_state": {"method": "r²SCAN", "program": "our DFT code", "energy_above_hull_meV_per_atom": 0, "magnetic_order_without_4f_moments": "none"}, "notes_on_the_results": {"notes": ["Its energy isn't settled. No pair that was calculated stays exchanged: on relaxing, an atom goes back to its own site."]}, "run_times": {"this_property": ["The learned potential PET-OMat, relaxations of a supercell with an antisite pair, 2 runs (54 atoms, 1 defect position): 33 to 54 s each on 16 vCPUs.", "Our DFT code, r²SCAN relaxation in a fixed cell, 2 runs (54 atoms, 16 k-points): 54 s (15 steps) and 84 s (20 steps) on 16 vCPUs (AMD EPYC).", "Our DFT code, r²SCAN single point, 2 runs (2 atoms): 3 s (432 k-points) and 5 s (15×15×15 k-mesh) on 4 vCPUs (AMD EPYC).", "Together these used 61 vCPU-minutes.", "Its runs, timed or not, include those on the perfect crystal."]}}